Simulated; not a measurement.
{"formula": "MgMnIn4Se8", "space_group": "R3m", "property": "surface energy and work function", "of": {"face": "(1 0 -1 1)", "terminations": ["half a plane of In, with Mg at 0.71 Å beneath it as cut", "half a plane of In, with In at 0.84 Å and 4 Se at 1.79 Å beneath it as cut"]}, "method": {"name": "r²SCAN+rVV10 on a slab", "program": "dft", "known_error": "In our r²SCAN tests on four faces of Fe and Ni, work functions were 0.25 to 1.0 eV too low, and Fe's mean surface energy matched measurement; other magnets' are untested."}, "notes": ["The slab was started in the crystal's magnetic order, and no other was tried at the face.", "The surface stress is rough: in our test on one face of a metal, it went from 0.8 to 1.9 N/m with the mesh and the thickness.", "The moments are sizes, for each element's outermost atoms, however deep those lie. Each is within a sphere whose radius is about 0.4 of its atom's shortest bond, so a change in that bond at the face changes the value by that alone.", "The cut leaves half of one plane on each side, and a face that ends in a whole plane can have very different values.", "The cut breaks 7.3 In–Se (2.61 to 2.79 Å) and 1.8 Mg–Se (2.56 Å) bonds per nm², for the two new faces together.", "The slab's two sides differ, so its energy and stress are their means, and any pair of numbers is in the order of the terminations.", "The slab is bare and stoichiometric. A learned potential (PET-OMat) chose its cut and starting positions, from which r²SCAN+rVV10 relaxed it, with its middle held. A reconstruction may have been missed, and no other thickness was tried.", "The remaining notes are on the crystal's structure and ground state.", "r²SCAN+rVV10 can give a metal moments that are too large, or that the real one lacks, and can choose the wrong order."], "caution": "Some of these results are doubtful; see the notes after them.", "structure": {"cell": {"a": 7.992, "c": 19.365}, "sites": [["Mg", "3a", 0, 0, 0], ["Mn", "3a", 0, 0, 0.3754], ["In", "3a", 0, 0, 0.7613], ["In", "9b", 0.1622, 0.8378, 0.2149], ["Se", "3a", 0, 0, 0.1343], ["Se", "3a", 0, 0, 0.6241], ["Se", "9b", 0.1516, 0.8484, 0.4642], ["Se", "9b", 0.1771, 0.8229, 0.9624]], "relaxed_in": "r²SCAN+rVV10", "starting_structure": "a calculated one from the Alexandria database", "slab": {"atoms": 56, "thickness_A": 13.0, "surface_cell": {"a": 7.99, "b": 13.71, "gamma": 90.0}}}, "values": {"mean_surface_energy_J_per_m2": 0.64, "work_function_eV": [5.34, 4.96], "mean_tensile_surface_stress_averaged_over_directions_N_per_m": 0.6, "outer_atoms_move_out_from_slab_middle_A": [{"In": 0.45}, {"In": 0.39}], "moment_within_spheres_of_topmost_atoms_μB": [{"Mn": {"least": 3.57, "greatest": 3.96}}, {"Mn": 4.12}], "their_moment_within_spheres_in_the_crystal_μB": [{"Mn": 4.37}, {"Mn": 4.37}]}, "ground_state": {"method": "r²SCAN+rVV10", "program": "dft", "energy_above_hull_meV_per_atom": 15, "magnetic_order": "antiferromagnetic"}, "notes_on_the_results": {"notes": ["Relaxing moves Mg atoms by up to 1.3 Å, so the values are of a face that has rearranged, and may no longer end as it was cut.", "Another cut of this face gives 0.61 J/m², as the mean of its two sides.", "The remaining notes are on the crystal's structure and ground state.", "The ground state's bands, in r²SCAN+rVV10, touch or overlap only slightly, and that functional can close a real gap."]}, "run_times": {"this_property": ["The learned potential PET-OMat, first guess at the structure, which DFT may not use (28 atoms): 9 s on 4 vCPUs (AMD EPYC).", "The learned potential PET-OMat, screening and relaxations of candidate slabs, 3 runs (at most 96 atoms): from 1.8 min (1 face) to 2.7 min (7 faces) on 16 vCPUs (AMD EPYC), summing to 6.8 min.", "r²SCAN+rVV10 relaxation in a fixed cell, 6 runs (spin-polarised, cell with vacuum): from 69 s (28 atoms, 25 k-points, 5 steps) to 22 min (56 atoms, 15 k-points, 13 steps) on 16 vCPUs, summing to 59 min.", "r²SCAN+rVV10 single point, 10 runs (spin-polarised): from 3.0 min (28 atoms, 308 k-points) to 20 min (56 atoms, 168 k-points) on 16 vCPUs, summing to 68 min.", "r²SCAN+rVV10 single point with band energies, 2 runs (56 atoms, 28 k-points, bands at 14 k-points, spin-polarised, cell with vacuum): 5.6 to 11 min each on 16 vCPUs.", "Together these used 40 vCPU-hours.", "These runs were for 6 cuts of its faces together."]}}